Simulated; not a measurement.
{"formula": "Nb", "space_group": "Im-3m", "property": "relaxed structure and ground state", "method": {"name": "r²SCANh", "program": "dft", "in_general": "The crystal is relaxed with density functional theory in a plane-wave PAW code, using r²SCANh, a hybrid of r²SCAN with a tenth of exact exchange, with spin. DFT starts from a learned potential's guess (PET-MAD or PET-OMat) where that lies near the starting structure, and from the starting structure too where the guess goes far. A few collinear magnetic orders are tried wherever a moment survives, and the relaxation keeps the starting symmetry unless such an order lowers it. All this is at 0 K, for perfectly ordered crystals, without zero-point energy, spin–orbit coupling, a Hubbard U or long-range dispersion forces. Here r²SCAN relaxes each crystal first and searches its magnetic orders. r²SCANh then relaxes it again on a coarser k-mesh, and its energy is corrected to the usual mesh by the change that r²SCAN shows between the two. That leaves an error of about 2 meV per atom in an insulator, and up to 20 in a metal. Where both functionals give a crystal no moments and a gap of over 0.15 eV, and r²SCAN shows that the coarser mesh displaces its structure, that is corrected in the same way."}, "notes": ["r²SCANh began from r²SCAN's result, and ran on a coarser k-mesh. Its energy is corrected to the usual mesh by the change that r²SCAN shows between the two, which in a metal leaves it uncertain by 5 to 20 meV per atom."], "structure": {"cell": {"a": 3.304}, "sites": [["Nb", "2a", 0, 0, 0]], "relaxed_in": "r²SCANh", "starting_structure": "a measured one from the Crystallography Open Database", "before_relaxation": {"space_group": "Im-3m", "cell": {"a": 3.306}, "sites": [["Nb", "2a", 0, 0, 0]]}}, "values": {"volume_Å3_per_atom": 18.04, "density_g_per_cm3": 8.55, "formation_energy_eV_per_atom": 0.002, "band_gap_eV": 0.0, "magnetic_order": "none"}, "measured": ["Measured at an unlisted temperature: a = 3.300 Å (Wyckoff, Crystal Structures, volume 1, 1963; COD 9008546). The relaxed volume is 0.4% larger.", "The calculation began from the structure of COD 1539041 (Roberge, Journal of the Less-Common Metals 40, 161, 1975)."], "notes_on_the_results": {"notes": ["Relaxed Nb: space group Im-3m, 1 atom in the primitive cell, 18.04 Å³ per atom, 8.55 g/cm³", "Neighbours: Nb has 14 Nb (8 at 2.86 and 6 at 3.30 Å).", "Formation energy: 0.002 eV per atom, from bcc Nb (space group Im-3m). That reference has the faint moment of the first k-mesh, which is why this value isn't zero.", "Magnetism: no moments. r²SCAN gives no moments. A start with parallel high spins in r²SCANh ends with a net moment of 0.11 μB per formula unit, on 2,744 k-points. So faint a moment can come from the mesh, and it was tested on two finer ones. On 4,913 points it dies away. Held at its first size there, it raises the energy by 0.31 meV per atom. On 8,000 points it dies away. Held at its first size there, it raises the energy by 1.00 meV per atom. So the state without moments is given.", "r²SCAN had relaxed the crystal to 18.01 Å³ per atom.", "Band gap (r²SCANh): none, so it is a metal."]}, "run_times": {"this_calculation": ["r²SCAN single point, 13 runs: from 1 s (1 atom, 8×8×8 k-mesh, spin-polarised) to 13 s (1 atom, 23×23×23 k-mesh, spin-polarised) on 4 vCPUs, summing to 61 s.", "r²SCAN relaxation, 2 runs (1 atom): 5 s (17×17×17 k-mesh, 5 steps) and 9 s (23×23×23 k-mesh, 4 steps) on 4 vCPUs (AMD EPYC).", "r²SCANh single point, 3 runs (1 atom, 14×14×14 k-mesh): from 36 s to 2.4 min (both of those: spin-polarised) on 16 vCPUs, summing to 4.0 min.", "r²SCANh relaxation, 2 runs (1 atom, 14×14×14 k-mesh): 63 s (4 steps) and 82 s (spin-polarised, 2 steps) on 16 vCPUs.", "r²SCANh single point, 8 runs (1 atom): from 26 s (17×17×17 k-mesh) to 3.4 min (17×17×17 k-mesh, spin-polarised) on 16 vCPUs, summing to 17 min.", "Together these used 6.3 vCPU-hours."]}}